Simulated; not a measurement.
{"property": "how strain changes a point defect's energies", "host": "fcc Al", "formula": "Al", "defect": "Fe on a site of Al", "symbol": "Fe_Al", "method": "Plane-wave PAW DFT, in a supercell of 108 sites with 8×8×8 k-points, Methfessel–Paxton smearing of 0.2 eV and the defect's own symmetry, at 0 K and without vibrations, dispersion or spin–orbit coupling. It started on that site and was rattled and relaxed, and no other site was searched. PBEsol relaxed the atoms to 0.005 eV/Å without strain, and to 0.01 at each strain of the series. r²SCAN and RPBE each moved the atoms again, without strain. Each method has its own lattice and elastic constants, and its cutoff's middle is 390 eV in PBEsol, 570 eV in r²SCAN and 390 eV in RPBE. Each relaxed cell was searched for lower electronic states of that symmetry. A strained one starts from the unstrained structure and magnetic order, so another form may come lower under strain. Dipoles come from the stress less the perfect supercell's, averaged over the defect's own symmetry.", "known_error": "On about 4×4×4 k-points the main method (PBEsol, or RPBE in Fe, Co and Ni) missed 63 measured volumes of solutes and vacancies in elemental metals by just over 25% of their mean size on average, with every clear sign right, which narrowly fails a mark that was set beforehand. It was worst in iron and for both vacancies that were checked, whose contractions came out about twice the measured ones. No compound was checked. The series' departures from straight lines depend on the k-mesh, and are unsure.", "definitions": "Strain and stress are positive in tension. The conventional cell's a lies along x and its b in the plane of x and y, and tensors are listed as xx, yy, zz, yz, xz and xy. The elastic dipole is minus the formation energy's slope in the strain, with the atoms' chemical potentials fixed. The relaxation volume is that energy's slope in the pressure, where 1 Å³ is 6.24 meV/GPa. It's the crystal's change of volume at a fixed number of sites. An atom's listed neighbours are only its nearest, and may leave out bonds that are over about a tenth longer. Under biaxial strain the crystal is a film on the named plane with a free face, and under uniaxial stress a bar along the named direction with free sides, both by linear elasticity.", "notes": ["At a volume change of +1.5% in PBEsol, the defect may have changed its form, as its spin moved.", "At a biaxial strain of +1% in PBEsol, the defect may have changed its form, as its spin moved.", "At a biaxial strain of +2% in PBEsol, the defect may have changed its form, as its spin moved."], "host_crystal": {"space_group": "Fm-3m", "a_b_c_Å": {"PBEsol": [4.015, 4.015, 4.015], "r²SCAN": [3.994, 3.994, 3.994], "RPBE": [4.065, 4.065, 4.065]}, "volume_per_atom_Å3": {"PBEsol": 16.18, "r²SCAN": 15.93, "RPBE": 16.8}, "bulk_modulus_GPa": {"PBEsol": 82, "r²SCAN": 92, "RPBE": 76}, "elastic_constants_in_PBEsol_GPa": {"C11": 118, "C12": 64, "C44": 36}}, "structure_in_PBEsol": {"point_group_within_0.04_Å": "m-3m", "in_words": "One Fe has 12 Al at 2.73 Å, and lies on a site of Al, which in the perfect crystal has 12 neighbours at a mean 2.84 Å. The largest moments, in μB, are 0.24 on Fe.", "nearest_atoms_Å": ["Fe 0.00 0.00 0.00", "Al 1.93 1.93 0.00", "Al 1.93 0.00 1.93", "Al 1.93 0.00 -1.93", "Al -1.93 1.93 0.00", "Al -1.93 -1.93 0.00", "Al 0.00 -1.93 -1.93", "Al -1.93 0.00 1.93", "Al 0.00 1.93 1.93", "Al 0.00 -1.93 1.93", "Al 1.93 -1.93 0.00", "Al -1.93 0.00 -1.93", "Al 0.00 1.93 -1.93"]}, "change_in_the_cell's_moment_μB": {"PBEsol": 0.2, "r²SCAN": 1.9, "RPBE": 1.3}, "guest's_moment_μB": {"PBEsol": 0.2, "r²SCAN": 2.2, "RPBE": 1.5}, "Bader_charges_and_volumes_in_PBEsol": "Fe -1.12 e and 17.9 Å³", "elastic_dipole_eV": {"PBEsol": [-6.8, -6.8, -6.8, 0.0, 0.0, 0.0], "r²SCAN": [-4.4, -4.4, -4.4, 0.0, 0.0, 0.0], "RPBE": [-5.5, -5.5, -5.5, 0.0, 0.0, 0.0]}, "relaxation_volume_Å3": {"PBEsol": -13.3, "r²SCAN": -7.7, "RPBE": -11.6}, "slopes_of_the_formation_energy": {"meV_per_%_of_biaxial_strain": {"(1 1 1)": {"PBEsol": 76, "r²SCAN": 53, "RPBE": 59}}, "meV_per_%_of_strain_under_uniaxial_stress": {"[1 0 0]": {"PBEsol": 20, "r²SCAN": 15, "RPBE": 16}}}, "agreement_of_the_methods": "Each of the defect's volumes and slopes has 3 methods. Of the 3 that aren't close to zero, they agree on every sign, and their range is a median 31% of the largest size.", "series_in_PBEsol": {"hydrostatic_pressure": {"volume_change_%": [-1.5, 0.0, 1.5], "pressure_GPa": [1.28, 0.0, -1.19], "defect": {"change_in_formation_energy_meV": [-103, 0, 101], "mean_distance_from_Fe_to_its_12_nearest_Al_Å": [2.717, 2.728, 2.742]}}, "biaxial_strain_on_(1 1 1)": {"strain_%": [-2.0, -1.0, 0.0, 1.0, 2.0], "stress_GPa": [-3.16, -1.48, 0.0, 1.28, 2.36], "volume_change_per_unit_strain": 1.12, "defect": {"change_in_formation_energy_meV": [-146, -75, 0, 77, 143], "mean_distance_from_Fe_to_its_12_nearest_Al_Å": [2.714, 2.721, 2.728, 2.737, 2.745]}}, "uniaxial_stress_along_[1 0 0]": {"strain_%": [-1.0, 0.0, 1.0], "stress_GPa": [-0.74, 0.0, 0.73], "volume_change_per_unit_strain": 0.3, "defect": {"change_in_formation_energy_meV": [-17, 0, 25], "mean_distance_from_Fe_to_its_12_nearest_Al_Å": [2.727, 2.728, 2.73]}}}, "run_times": ["PBEsol relaxation, in the DFT code (108 atoms): 42 s on 32 vCPUs (AMD EPYC 9755).", "PBEsol relaxation and search for lower states of the perfect supercell, in the DFT code (108 atoms): 41 s on 16 vCPUs (AMD EPYC).", "PBEsol relaxation and search for lower states, in the DFT code (108 atoms): 187 s on 32 vCPUs (Intel Xeon).", "PBEsol relaxations and searches for lower states under strain of the perfect supercell, in the DFT code, 3 runs (108 atoms): 75 to 304 s each on 16 vCPUs (AMD EPYC).", "PBEsol relaxations and searches for lower states under strain, in the DFT code, 3 runs (108 atoms): 784 to 2,635 s each on 32 vCPUs (Intel Xeon).", "r²SCAN relaxation and search for lower states of the perfect supercell, in the DFT code (108 atoms): 106 s on 16 vCPUs (AMD EPYC).", "r²SCAN relaxation and search for lower states, in the DFT code (108 atoms): 450 s on 32 vCPUs (AMD EPYC 9755).", "RPBE relaxation and search for lower states of the perfect supercell, in the DFT code (108 atoms): 39 s on 16 vCPUs (AMD EPYC).", "RPBE relaxation and search for lower states, in the DFT code (108 atoms): 193 s on 32 vCPUs (AMD EPYC)."]}